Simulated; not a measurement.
{"formula": "K2AgVS4", "space_group": "Fddd", "property": "an insulator's quasiparticle gap, as photoemission measures it", "method": {"name": "G₀W₀, starting from the crystal as relaxed in r²SCAN+rVV10", "program": "dft", "settings": {"start": "r²SCAN"}, "as_run": ["G₀W₀ from r²SCAN, by the DFT code, on the structure that r²SCAN+rVV10 relaxed in the DFT code, with the screening's full dependence on frequency and without spin–orbit coupling or phonons."], "by_quantity": ["band gap, least direct gap: G₀W₀ from r²SCAN"], "in_general": "One step of many-body perturbation theory corrects a starting functional's band edges for screened exchange and correlation. Excitons, phonons and spin–orbit coupling, which usually lower absorption edges, are left out. Started from r²SCAN it averaged 0.1 eV above 24 simple solids' measured gaps, and started from HSE06 0.3, scattering by 0.2. From r²SCAN, shallow filled d levels left gaps too narrow, by 1.4 eV in CuCl and 0.5 in ZnO, probably partly because our basis is incomplete. The DFT code calculates the quasiparticle levels. Our own scripts extrapolate them in plane waves and k-points, interpolate the corrections onto the crystal's denser bands, and for heavy atoms may estimate spin–orbit coupling from its effect in r²SCAN."}, "notes": ["G₀W₀ from r²SCAN, by the DFT code, on the structure that r²SCAN+rVV10 relaxed in the DFT code, with the screening's full dependence on frequency and without spin–orbit coupling or phonons."], "caution": "Some of these results are doubtful; see the notes after them.", "structure": {"origin_choice": 2, "cell": {"a": 5.765, "b": 12.811, "c": 21.943}, "sites": [["K", "16g", 0.125, 0.125, 0.443], ["Ag", "8a", 0.125, 0.125, 0.125], ["V", "8b", 0.125, 0.125, 0.625], ["S", "32h", 0.0787, 0.2733, 0.9332]], "relaxed_in": "r²SCAN+rVV10", "starting_structure": "a measured one from the Crystallography Open Database"}, "values": {"band_gap_by_G₀W₀_from_r²SCAN_in_eV": 2.68, "least_direct_gap_by_G₀W₀_from_r²SCAN_in_eV": 2.73, "excess_of_the_least_direct_gap_over_the_band_gap_by_G₀W₀_from_r²SCAN_in_eV": 0.04}, "notes_on_the_results": {"notes": ["Band gap by G₀W₀: 2.68 eV, indirect, from a point near k = (0.49, 0, 0) to Γ. The least direct gap is 2.73 eV, at a point near k = (0.49, 0, 0). Other k-points, in another valley or along a flat band, lie so near an edge in energy that whether the gap is direct is too close to tell. Taken at face value, the conduction band is 0.03 eV higher at the zone-boundary point k = (0, 0, 1) than at Γ. Here k is in the reciprocal axes of the conventional cell.", "In r²SCAN without rVV10, G₀W₀'s two edge states lie 1.54 eV apart. With bare exact exchange in place of r²SCAN's exchange and correlation they would lie 10.9 eV apart, so screening takes back 8.2 eV. The quasiparticles' weights Z are 0.74 at the top and 0.70 at the bottom.", "Convergence: 15 k-points, with the screening and the empty bands cut off at 100 eV, give an unconverged 2.98 eV. Extrapolating the mesh, from 9 and 15 points, changes that by −0.02 eV. Extrapolating the basis, by runs with harder PAW files and cutoffs of up to 260 eV on a coarser mesh, and by a remainder that is fitted to higher cutoffs in small cells, changes it by −0.27 eV. An edge lies between the mesh's points, where the correction is interpolated. The numerical error is about ±0.07 eV, mostly from the basis."], "on_the_method": {"caveats": ["An edge lies between the mesh's points, where the correction is interpolated. The numerical error is about ±0.07 eV, mostly from the basis."], "uncertainty_of_the_calculation": {"band gap": "0.07 eV"}}}, "run_times": {"this_calculation": ["G₀W₀@r²SCAN quasiparticle energies with their ground state, 3 runs (16 atoms): from 22 s (3 k-points, 994 bands, 100 eV screening cutoff) to 44 s (9 k-points, 994 bands, 100 eV screening cutoff) on 4 vCPUs (AMD EPYC), summing to 1.8 min.", "G₀W₀@r²SCAN quasiparticle energies with their ground state, 2 runs (16 atoms): 19 s (15 k-points, 994 bands, 100 eV screening cutoff) and 21 s (3 k-points, 2,024 bands, 165 eV screening cutoff) on 16 vCPUs.", "G₀W₀@r²SCAN quasiparticle energies with their ground state (16 atoms, 3 k-points, 3,931 bands, 260 eV screening cutoff): 57 s on 60 vCPUs (AMD EPYC).", "r²SCAN+rVV10 single point with band energies (16 atoms, 32 k-points, bands at 5 k-points): 10 s on 4 vCPUs (AMD EPYC).", "r²SCAN single point, 2 runs (16 atoms): 11 s (32 k-points) and 20 s (120 k-points) on 4 vCPUs (AMD EPYC).", "r²SCAN single point with band energies (16 atoms, 32 k-points, bands at 43 k-points): 10 s on 16 vCPUs (AMD EPYC).", "r²SCAN single point with band energies, 3 runs (16 atoms, 32 k-points): from 10 s (bands at 1 k-point) to 16 s (bands at 28 k-points) on 4 vCPUs (AMD EPYC), summing to 41 s.", "r²SCAN+SOC single point with band energies (16 atoms, 32 k-points, with a search for the band edges over many further k-points): 14 s on 16 vCPUs (AMD EPYC).", "Together these used 87 vCPU-minutes."]}}